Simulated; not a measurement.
{"formula": "BaCu2SnS4", "space_group": "P3_121", "property": "large polarons", "method": {"name": "r²SCAN, by Fröhlich's model and Feynman's solution of it, from the band masses, the Born charges and the vibrations at Γ", "program": "dft", "known_error": "In our tests on six simple semiconductors and halides, the electrons' coupling lay within 20% of the value that follows from measurements in five (listed by Devreese, arXiv:cond-mat/0004497) and was half of it in CuCl (whose measured phonon we took from memory), and holes, edges of d or f bands and compounds of Pb, Bi or Po weren't tested."}, "notes": ["Spin–orbit coupling is left out. Where an edge is made of the levels of Sn, other than s levels, it can change that carrier's mass severalfold, and the other values change with the mass.", "Masses are in electron masses, at the polar phonons' energy from each band edge, and α is the Fröhlich coupling. The model leaves out short-range forces, which can trap a carrier whatever its α.", "Here k is in the reciprocal vectors of the cell that is given.", "The remaining notes are on the crystal's structure and ground state.", "r²SCAN puts Cu's and Ag's filled d levels too high, so such a compound's gap is typically 0.6 to 1.1 eV too narrow, and can close."], "caution": "Some of these results are doubtful; see the notes after them.", "values": {"electron_frohlich_coupling": 0.386, "electron_polaron_binding_meV": 10, "electron_polaron_mass_m_e": 0.18, "hole_frohlich_coupling": 0.865, "hole_polaron_binding_meV": 23, "hole_polaron_mass_m_e": 1.1, "mean_longitudinal_polar_phonon_meV": 27}, "structure": {"cell": {"a": 6.389, "c": 15.718}, "sites": [["Ba", "3a", 0.4261, 0, "1/3"], ["Cu", "6c", 0.0635, 0.4321, 0.4214], ["Sn", "3b", 0.2945, 0, "5/6"], ["S", "6c", 0.0601, 0.5582, 0.0469], ["S", "6c", 0.1124, 0.7653, 0.502]], "relaxed_in": "r²SCAN", "starting_structure": "a calculated one from the Materials Project"}, "ground_state": {"method": "r²SCAN", "program": "dft", "energy_above_hull_meV_per_atom": 0, "magnetic_order": "none"}, "notes_on_the_results": {"notes": ["ε∞ is 7.85 and ε₀ is 11.6, and 1/ε∞ − 1/ε₀, as a mean over directions, is 0.0412. The longitudinal polar modes that screen most lie between 13 and 45 meV. One mean stands for them only roughly.", "Electrons, at Γ: the conductivity mass is 0.17, and α uses ⟨√m⟩² = 0.16. Summed over the polar modes, α is 0.39, and with a mean phonon of 27 meV the length √(ħ/2mω) is 29.6 Å. The polaron is bound by 10.3 meV, and its mass is 0.18.", "Holes, at a point near k = (0, 0, 0.13): the conductivity mass is 0.97, and α uses ⟨√m⟩² = 0.82, over 2 bands. Summed over the polar modes, α is 0.86, and with a mean phonon of 27 meV the length √(ħ/2mω) is 13.2 Å. The polaron is bound by 23.4 meV, and its mass is 1.1. With the band's anisotropy, the coupling adds to the polaron's mass, to first order, as α = 0.96 would in a round band. By direction and band, the masses run from about 0.29 to 2.7 or more, so one mass stands for them only roughly.", "Each band within 0.12 eV of an edge is calculated out to 0.4 Å⁻¹ from it, and interpolated smoothly between the calculated directions. The conductivity mass is from the carriers' mean squared speed in those bands, by Boltzmann's weights. Their kT is set to two fifths of the phonons' energy, so that a parabolic band's current would be carried at that energy.", "For the coupling and the range of masses, a band is taken as a parabola in each direction, which understates α and the polaron's mass where it flattens further out. Where it doesn't reach the phonons' energy, the parabola is fitted where it comes nearest to that, and is rough. In the coupling, a split-off band counts by its Boltzmann factor at 300 K, or is left out if it's over 0.04 eV away and flat in some direction. A polaron's mass is the conductivity mass times the factor that Feynman's whole solution gives for the ellipsoid that best fits its band.", "With so narrow a calculated gap, ε∞ and a light band's mass can be far off, and the polarons' values with them."]}, "run_times": {"this_property": ["r²SCAN DFPT Γ-point phonons, permittivity and Born charges with their ground state (24 atoms, 72 k-points, further k-points of its own for the field's response): 6.9 min on 16 vCPUs (Intel Xeon 6975P-C).", "r²SCAN single point with band energies, 2 runs (24 atoms, 50 k-points): 30 s (bands at 70 k-points) and 34 s (bands at 56 k-points) on 16 vCPUs (AMD EPYC).", "Together these used 2.1 vCPU-hours."]}}